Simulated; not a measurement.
{"formula": "BiCoO(AsO4)", "space_group": "P-1", "property": "band gap and magnetic moments under pressure", "method": {"name": "r²SCAN+U (U = 2.3 eV on Co), from cells of slightly less and more volume with the shape and atoms relaxed, at 0 K", "program": "dft", "known_error": "In our tests of r²SCAN on nine mostly stiff crystals without moments, the gap's dE/d ln V was on average 1.0 eV from the measured one and its dE/dP 7 meV per GPa, though a soft crystal's error per GPa can be many times that, and those tests say nothing of a magnet's slopes."}, "notes": ["The slopes leave out spin–orbit coupling, which can change them.", "The remaining notes are on the crystal's structure and ground state.", "In our tests on oxides, the gap in r²SCAN with a U missed measured ones by 0.5 eV on average, and was about as often too wide as too narrow.", "With spin–orbit coupling a gap in r²SCAN+U is usually too narrow, so it needn't be nearer the real one than the gap without.", "r²SCAN+U can choose the wrong magnetic order, or give one to a crystal that really has none."], "caution": "Some of these results are doubtful; see the notes after them.", "structure": {"cell": {"a": 5.266, "b": 6.844, "c": 6.865, "alpha": 110.08, "beta": 108.23, "gamma": 96.34}, "sites": [["Bi", "2i", 0.0892, 0.2609, 0.0271], ["Co", "2i", 0.3343, 0.8721, 0.7292], ["As", "2i", 0.3456, 0.3164, 0.6113], ["O", "2i", 0.0855, 0.2782, 0.3713], ["O", "2i", 0.2282, 0.1579, 0.7243], ["O", "2i", 0.2689, 1.0047, 0.0455], ["O", "2i", 0.3673, 0.7445, 0.4237], ["O", "2i", 0.4271, 0.5794, 0.7903]], "relaxed_in": "r²SCAN+U (U = 2.3 eV on Co)", "starting_structure": "a calculated one from the Materials Project"}, "values": {"gap_slope_with_pressure_meV_per_GPa": -3.3, "gap_slope_with_log_volume_eV": 0.22, "least_direct_gap_slope_with_log_volume_eV": 0.38, "log_moment_slope_with_log_volume": 0.01, "hydrostatic_bulk_modulus_GPa": 66.6}, "ground_state": {"method": "r²SCAN+U", "program": "dft", "energy_above_hull_meV_per_atom": 0, "band_gap_eV": 3.32, "band_gap_with_spin_orbit_eV": 3.09, "magnetic_order": "antiferromagnetic"}, "notes_on_the_results": {"notes": ["With 2% less and more volume (steps of 0.02 in ln V), and the shape and atoms relaxed, in the same magnetic order, the pressure changes by +1.42 and −1.25 GPa, which is a bulk modulus of 66.6 GPa. Each 1% of volume changes a by 0.33%, b by 0.35% and c by 0.33%, and the angles too.", "The r²SCAN+U gap changes by −3 meV when squeezed and by +6 meV when stretched, so dE/d ln V is 0.22 eV and dE/dP is −3.3 meV per GPa. The two sides differ, so that slope is rough.", "The least direct gap changes by −8 meV when squeezed and by +8 meV when stretched, so its dE/d ln V is 0.38 eV and its dE/dP is −5.7 meV per GPa.", "The integral of the spin density's size, which is 0.37 μB per atom, changes by −0.03% when squeezed and by +0.03% when stretched, so d ln m/d ln V is 0.01.", "A slope of under 1 eV in the volume is within the method's error, so even its sign is unsure.", "The remaining notes are on the crystal's structure and ground state.", "The ground state's band edges weren't searched for again with spin–orbit coupling, so its gap with that may be too wide."]}, "run_times": {"this_property": ["r²SCAN+U relaxation in a fixed cell, 9 runs (32 atoms, 96 k-points, spin-polarised): from 2.2 min (4 steps) to 7.0 min (6 steps) on 16 vCPUs (AMD EPYC), summing to 31 min.", "r²SCAN+U single point with band energies, 3 runs (32 atoms, 96 k-points, bands at 40 k-points, spin-polarised): 40 to 57 s each on 16 vCPUs (AMD EPYC), summing to 2.4 min.", "Together these used 8.8 vCPU-hours."]}}